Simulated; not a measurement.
{"formula": "Ca2VO3", "space_group": "P-3m1", "property": "electric field gradients and quadrupole couplings", "method": {"name": "r²SCAN+U (U = 1 eV on V)", "program": "dft", "known_error": "In our tests on 74 crystals, none a known magnet or with a U, 83 quadrupole couplings lay typically 10% from the measured ones, but small ones can be far off, and in four salts with nearly degenerate d orbitals Fe's Mössbauer splittings were mostly 1.6 to 3 times too large."}, "notes": ["The gradients are for atoms at rest. Vzz is the tensor's principal value of largest size. A coupling is the size of eQVzz/h, for the isotope's tabulated quadrupole moment Q (Stone, IAEA, INDC(NDS)-0833, 2021). A site's number counts its element's sites in the structure's order.", "The gradients are those of the magnetic state, whose order, uneven filling of the orbitals or slight distortion can give a site a gradient or an asymmetry that the structure's symmetry forbids. Where it makes a site's atoms differ, the largest is given. An NQR line leaves out the hyperfine field of that order, which would split it.", "The remaining notes are on the crystal's structure and ground state.", "In our tests on oxides, the gap in r²SCAN with a U missed measured ones by 0.5 eV on average, and was about as often too wide as too narrow.", "r²SCAN+U can choose the wrong magnetic order, or give one to a crystal that really has none."], "caution": "The crystal's structure or ground state is in some doubt; see the notes after the results.", "values": {"sites": {"Ca": {"Vzz_1e21_V_per_m2": -0.91, "asymmetry": 0.13, "isotope": "43Ca", "quadrupole_coupling_size_MHz": 0.902, "highest_NQR_line_MHz": 0.193}, "V": {"Vzz_1e21_V_per_m2": 1.03, "asymmetry": 0.24, "Vzz_axis": "along c", "isotope": "51V", "quadrupole_coupling_size_MHz": 1.29, "highest_NQR_line_MHz": 0.276}, "O1": {"Vzz_1e21_V_per_m2": 0.48, "asymmetry": 0.14, "isotope": "17O", "quadrupole_coupling_size_MHz": 0.3, "highest_NQR_line_MHz": 0.09}, "O2": {"Vzz_1e21_V_per_m2": -1.14, "asymmetry": 0.11, "isotope": "17O", "quadrupole_coupling_size_MHz": 0.707, "highest_NQR_line_MHz": 0.212}}}, "structure": {"cell": {"a": 3.285, "c": 7.888}, "sites": [["Ca", "2d", "1/3", "2/3", 0.3215], ["V", "1a", 0, 0, 0], ["O", "1b", 0, 0, 0.5], ["O", "2d", "1/3", "2/3", 0.8547]], "relaxed_in": "r²SCAN+U (U = 1 eV on V)", "starting_structure": "a calculated one from the Open Quantum Materials Database"}, "ground_state": {"method": "r²SCAN+U", "program": "dft", "energy_above_hull_meV_per_atom": 27, "magnetic_order": "antiferromagnetic"}, "notes_on_the_results": {"notes": ["By Löwdin's projections, V's d orbitals hold 3.57 electrons, and dxy + dx²−y² − (dxz + dyz)/2 − dz² is −0.12, with z along the axis of Vzz. These counts move charge from anions to cations, so they compare only between sites with like neighbours, and to about 0.03 electron. A positive imbalance makes Vzz more positive, but uneven p orbitals, which aren't counted, often outweigh it.", "The remaining notes are on the crystal's structure and ground state.", "The lowest calculated mixture of competing phases rests on the fitted energy of V, with which that metal's compounds are usually off by 0.1 eV for each of its atoms, and seldom by over 0.3. Alloys and other metal-rich compounds of V are left out in r²SCAN+U, and one of them might lower the mixture.", "A non-collinear magnetic order, of which none was calculated, is likely to be lower.", "In its magnetic order, a distortion shifts atoms by up to 0.03 Å, which is averaged out in the structure that is given."]}, "run_times": {"this_property": ["r²SCAN+U single point with electric field gradients (24 atoms, 144 k-points, spin-polarised): 23 s on 16 vCPUs (AMD EPYC).", "r²SCAN+U single point (24 atoms, 144 k-points, spin-polarised): 33 s on 16 vCPUs (AMD EPYC).", "Together these used 15 vCPU-minutes."]}}